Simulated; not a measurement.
{"formula": "Ca3MoO6", "space_group": "C2/m", "property": "infrared spectrum", "method": {"name": "r²SCAN, from the harmonic vibrations at Γ and the Born charges", "program": "dft", "known_error": "In our tests of r²SCAN on 200 measured infrared and Raman lines of 41 crystals, half of the frequencies were within 1.6% and nine in ten within 7%, soft ones worst, but no intensity was compared with a measurement."}, "notes": ["By symmetry, the optical modes are 7Ag + 5Bg, seen in Raman spectra alone; and 6Au + 9Bu, seen in infrared spectra alone.", "Only a few kinds of bond are examined in naming a mode's motion, so it may also stretch others.", "The lines are at their harmonic, transverse frequencies, and a negative one is imaginary. Stability away from Γ wasn't calculated. Intensities are areas, averaged over directions and for a mole of the formula as it's written. A relative one has the largest as 100, and is null where symmetry forbids the line. Brackets give the direction of the field that is absorbed. Only the main shares of the kinetic energy are given.", "The remaining notes are on the crystal's structure and ground state.", "The gap in r²SCAN is typically 20 to 30% too narrow, by our tests."], "caution": "Some of these results are doubtful; see the notes after them.", "structure": {"cell": {"a": 9.689, "b": 5.7, "c": 5.658, "beta": 123.59}, "sites": [["Ca", "2a", 0, 0, 0], ["Ca", "4i", 0.2466, 0, 0.7164], ["Mo", "2d", 0, 0.5, 0.5], ["O", "4i", 0.2816, 0, 0.1576], ["O", "8j", 0.0704, 0.2651, 0.3455]], "relaxed_in": "r²SCAN", "starting_structure": "a calculated one from the Alexandria database"}, "values": {"infrared_active_lines": 15, "strongest_line_cm-1": null, "as_calculated_for_the_unstable_structure": {"strongest_line_cm-1": 545, "its_intensity_km_per_mol": 1864, "total_intensity_km_per_mol": 12169, "highest_polar_longitudinal_frequency_cm-1": 767, "lines": [{"frequency_cm-1": -51, "symmetry": "Au (∥ b)", "relative_intensity": 22, "raman_active": false, "kinetic_energy": "O 66%, Ca 32%"}, {"frequency_cm-1": 106, "symmetry": "Bg", "relative_intensity": null, "raman_active": true, "kinetic_energy": "Ca 50%, O 50%"}, {"frequency_cm-1": 156, "symmetry": "Bg", "relative_intensity": null, "raman_active": true, "kinetic_energy": "O 93%", "motion": "turns MoO₆ groups"}, {"frequency_cm-1": 194, "symmetry": "Bu (⊥ b)", "relative_intensity": 75, "raman_active": false, "kinetic_energy": "Ca 59%, O 35%"}, {"frequency_cm-1": 205, "symmetry": "Ag", "relative_intensity": null, "raman_active": true, "kinetic_energy": "Ca 99%"}, {"frequency_cm-1": 205, "symmetry": "Bu (⊥ b)", "relative_intensity": 27, "raman_active": false, "kinetic_energy": "Ca 77%"}, {"frequency_cm-1": 209, "symmetry": "Au (∥ b)", "relative_intensity": 11, "raman_active": false, "kinetic_energy": "O 56%, Ca 41%", "motion": "bends MoO₆ groups"}, {"frequency_cm-1": 228, "symmetry": "Ag", "relative_intensity": null, "raman_active": true, "kinetic_energy": "Ca 90%"}, {"frequency_cm-1": 237, "symmetry": "Bg", "relative_intensity": null, "raman_active": true, "kinetic_energy": "O 58%, Ca 42%", "motion": "turns MoO₆ groups"}, {"frequency_cm-1": 241, "symmetry": "Au (∥ b)", "relative_intensity": 38, "raman_active": false, "kinetic_energy": "O 69%, Ca 28%", "motion": "bends MoO₆ groups"}, {"frequency_cm-1": 245, "symmetry": "Bu (⊥ b)", "relative_intensity": 6, "raman_active": false, "kinetic_energy": "Ca 77%, Mo 20%"}, {"frequency_cm-1": 279, "symmetry": "Bu (⊥ b)", "relative_intensity": 42, "raman_active": false, "kinetic_energy": "Ca 49%, Mo 28%, O 23%"}, {"frequency_cm-1": 298, "symmetry": "Au (∥ b)", "relative_intensity": 37, "raman_active": false, "kinetic_energy": "O 70%, Mo 18%", "motion": "bends MoO₆ groups"}, {"frequency_cm-1": 308, "symmetry": "Ag", "relative_intensity": null, "raman_active": true, "kinetic_energy": "O 91%", "motion": "turns MoO₆ groups"}, {"frequency_cm-1": 334, "symmetry": "Bu (⊥ b)", "relative_intensity": 2, "raman_active": false, "kinetic_energy": "O 90%", "motion": "bends MoO₆ groups"}, {"frequency_cm-1": 334, "symmetry": "Au (∥ b)", "relative_intensity": 8, "raman_active": false, "kinetic_energy": "Ca 48%, Mo 38%"}, {"frequency_cm-1": 352, "symmetry": "Bu (⊥ b)", "relative_intensity": 93, "raman_active": false, "kinetic_energy": "O 58%, Mo 26%, Ca 17%", "motion": "bends MoO₆ groups"}, {"frequency_cm-1": 374, "symmetry": "Bu (⊥ b)", "relative_intensity": 43, "raman_active": false, "kinetic_energy": "Mo 38%, Ca 37%, O 26%"}, {"frequency_cm-1": 435, "symmetry": "Bg", "relative_intensity": null, "raman_active": true, "kinetic_energy": "O 100%", "motion": "bends MoO₆ groups"}, {"frequency_cm-1": 439, "symmetry": "Ag", "relative_intensity": null, "raman_active": true, "kinetic_energy": "O 100%", "motion": "bends MoO₆ groups"}, {"frequency_cm-1": 468, "symmetry": "Ag", "relative_intensity": null, "raman_active": true, "kinetic_energy": "O 100%", "motion": "bends MoO₆ groups"}, {"frequency_cm-1": 516, "symmetry": "Bu (⊥ b)", "relative_intensity": 74, "raman_active": false, "kinetic_energy": "O 95%", "motion": "stretches Mo–O antisymmetrically"}, {"frequency_cm-1": 545, "symmetry": "Au (∥ b)", "relative_intensity": 100, "raman_active": false, "kinetic_energy": "O 94%", "motion": "stretches Mo–O antisymmetrically"}, {"frequency_cm-1": 556, "symmetry": "Ag", "relative_intensity": null, "raman_active": true, "kinetic_energy": "O 100%", "motion": "stretches Mo–O antisymmetrically"}, {"frequency_cm-1": 570, "symmetry": "Bg", "relative_intensity": null, "raman_active": true, "kinetic_energy": "O 100%", "motion": "stretches Mo–O antisymmetrically"}, {"frequency_cm-1": 589, "symmetry": "Bu (⊥ b)", "relative_intensity": 75, "raman_active": false, "kinetic_energy": "O 95%", "motion": "stretches Mo–O antisymmetrically"}, {"frequency_cm-1": 794, "symmetry": "Ag", "relative_intensity": null, "raman_active": true, "kinetic_energy": "O 100%", "motion": "stretches Mo–O symmetrically"}]}}, "ground_state": {"method": "r²SCAN", "program": "dft", "energy_above_hull_meV_per_atom": 44, "magnetic_order": "none"}, "notes_on_the_results": {"notes": ["The second strongest line, at 352 cm⁻¹, is 93% as strong as the strongest, so a small error could make them change places. No line or strength counts as a value, since the structure is unstable.", "The Born charges, as means over directions and each element's atoms, are 2.65 for Ca, 7.44 for Mo and −2.56 for O. A line's dipole needn't follow from the mean Born charges, since their principal values run from −4.38 to −1.53 for O.", "An imaginary frequency means that in r²SCAN the crystal would distort along that vibration. Moving the atoms along the vibration at 51i cm⁻¹ would lower the space group to C2.", "The remaining notes are on the crystal's structure and ground state.", "The crystal lies 44 meV per atom above another structure of this formula, one from Alexandria in space group R-3."]}, "run_times": {"this_property": ["r²SCAN DFPT Γ-point phonons, permittivity and Born charges with their ground state (10 atoms, 5×5×5 k-mesh, further k-points of its own for the field's response): 23 s on 16 vCPUs (Intel Xeon)."]}}